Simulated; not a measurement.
{"formula": "GaSe", "space_group": "P6_3mc", "property": "point defect", "of": {"defect": "Br on Se's site", "site": ["Se", "2a", 0, 0, 0.3612]}, "method": {"name": "HSE06 supercell at one k-point, with the atoms held where r²SCAN+rVV10 left them after a search in PBEsol, and corrected for its size", "program": "VASP 6.6.1, with our DFT code for the band gap and the permittivities, and pydefect 0.10.1 for the correction"}, "notes": ["Only the nearest neighbours are listed, so longer bonds may be left out.", "The remaining notes are on the crystal's structure and ground state.", "The gap in r²SCAN+rVV10 is typically 20 to 30% too narrow, by our tests."], "caution": "Some of these results are doubtful; see the notes after them.", "values": {"host_band_gap_eV": 1.86, "stable_charges": [1, 0, -1], "transition_levels": [{"charges": "+1/0", "above_valence_band_eV": 1.3, "below_conduction_band_eV": 0.56}, {"charges": "0/-1", "above_valence_band_eV": 1.39, "below_conduction_band_eV": 0.47}]}, "structure": {"cell": {"a": 3.755, "c": 32.175}, "sites": [["Ga", "2a", 0, 0, 0], ["Ga", "2a", 0, 0, 0.0756], ["Ga", "2b", "1/3", "2/3", 0.2496], ["Ga", "2b", "1/3", "2/3", 0.3252], ["Se", "2a", 0, 0, 0.2137], ["Se", "2a", 0, 0, 0.3612], ["Se", "2b", "1/3", "2/3", 0.464], ["Se", "2b", "1/3", "2/3", 0.6116]], "relaxed_in": "r²SCAN+rVV10", "starting_structure": "a measured one from the Crystallography Open Database"}, "ground_state": {"method": "r²SCAN+rVV10", "program": "our DFT code", "energy_above_hull_meV_per_atom": 0, "magnetic_order": "none"}, "notes_on_the_results": {"notes": ["Charges from +1 to −1 were calculated, in a supercell of 144 atoms whose images lie 11.3 Å apart. There, at one mean-value k-point, away from Γ, VASP relaxed 13 defect structures with PBEsol, and then, with r²SCAN+rVV10, the best at each charge that the defect held. A relaxation stops, often at its first step in the second functional, once it is predicted to gain under 4 meV more in the first or 8 meV in the second, and that gain is counted. One that runs out of steps may have up to 50 meV left. The size correction (after Kumagai and Oba) uses a static permittivity taken as 6.0 to 10.3 by axis. In our DFT code's perturbation theory with r²SCAN a polar vibration is too near zero in frequency to fix the permittivity, and that vibration is taken as real and very soft. Of three sites it is on the one that is lowest at a charge of +1, by 0.00 and 0.01 eV in PBEsol. Its other charges were started only there, and on another site its levels may differ. Of the four sites that Se has, only three were calculated.", "VASP then ran HSE06 on three of the defect's structures and on the perfect cell, with the atoms held. Those are the states that were stable in r²SCAN or might become so, and the hybrid hasn't tested any other charge. The valence-band top is the perfect cell's highest level, moved by r²SCAN's step from its k-point to the true top, and the gap of 1.9 eV is HSE06's by our DFT code.", "As the Fermi level rises through the gap, the defect's charge goes from +1 to 0, then −1. (+1/0) lies 1.30 eV above the valence-band top and 0.56 eV below the conduction-band bottom. (0/−1) lies 1.39 eV above the valence-band top and 0.47 eV below the conduction-band bottom.", "Counting from the valence-band top, the study from r²SCAN+rVV10's energies, in the same gap, has (+1/0) at 1.19 eV; (0/−1) at 1.25 eV.", "At a charge of +1, it has 3 Ga at 2.63 Å, where Se had 3 Ga at 2.46 Å. At a charge of 0, with one unpaired electron and 33% of the atoms' spin on one Ga, it has 2 Ga at 2.53 Å, where Se had 3 Ga at 2.46 Å (of which 1 Ga is now 3.32 Å away), and one Ga atom has moved 1.0 Å away from the defect's site. At a charge of −1, it has 2 Ga at 2.52 Å, where Se had 3 Ga at 2.46 Å (of which 1 Ga is now 3.71 Å away), and one Ga atom has moved 1.4 Å away from the defect's site.", "The charge 0 is stable by only 0.04 eV, which is within this method's error, so it may not be stable at all."], "on_the_method": {"known_error": "Twenty donors' levels were 0.13 eV from measured ones on average, but the eight deeper than 0.1 eV were 0.3 off and the worst 1.2."}}, "run_times": {"this_property": ["Our DFT code, r²SCAN single point, 2 runs (16 atoms): 11 s (36 k-points) and 18 s (200 k-points) on 4 vCPUs (AMD EPYC).", "Our DFT code, r²SCAN single point with band energies, 2 runs (16 atoms, 36 k-points): 21 s (bands at 42 k-points) and 29 s (bands at 3 k-points) on 4 vCPUs.", "Our DFT code, HSE06 single point with band energies (16 atoms, 49 k-points, bands at 3 k-points): 3.7 min on 16 vCPUs (Intel Xeon).", "Our DFT code, r²SCAN single point with band energies (16 atoms, 64 k-points, bands at 4 k-points): 18 s on 4 vCPUs (Intel Xeon 6975P-C).", "Our DFT code, r²SCAN DFPT Γ-point phonons, permittivity and Born charges with their ground state (16 atoms, 64 k-points, 288-point k-mesh for the density and further k-points of its own for the field's response): 3.0 min on 16 vCPUs (AMD EPYC).", "pydefect, finite-size charge corrections, 14 runs: 2 to 5 s each on 4 vCPUs (Intel Xeon), summing to 43 s.", "Its runs, timed or not, include those on the perfect crystal, and the semilocal search for the defect's structures."]}}